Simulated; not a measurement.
{"formula": "KCr(CO3)2", "space_group": "R-3", "property": "orbital make-up of the electronic states", "method": {"name": "r²SCAN+U (U = 1 eV on Cr), with Löwdin's projections of the states", "program": "our DFT code", "known_error": "In our tests on eleven compounds of Cr to Ni, VASP's U, which acts on other orbitals than our DFT code's, gave the d states 1 to 9 points more of the valence edge, in one made the lowest empty state another band's, and moved the d states' centre up by up to 0.4 eV and the anion's p down by up to 0.6 in the five where those were compared, while another choice of orbitals often changes a share by 10 to 60% of itself."}, "notes": ["Our DFT code projects the states on free atoms' orbitals, made orthogonal by Löwdin's method, and our own script averages over energy, so counts and shares are approximate.", "A shell's centre is the mean energy of the middle 80% of its filled states, over all its element's atoms, and its marks are the means around their 10% and 90% points. Its count includes its share of the bonds, so a formally empty shell has one too.", "What a shell has below the lowest energy that is counted, as in the 2s bands of N, O and F, is left out, so its count can be short.", "Energies are from the valence-band top, and states are counted down to −12 eV, or −17 for K 3p. A shell may have gaps between its marks, so its centre is a mean and needn't be a level. Weight in a distant band can pull a mark far out, and the centre too.", "The U lowers the filled states of the shell that it acts on and raises the empty ones, so these figures depend on its size.", "The shares of the highest filled and the lowest empty state are means over any states that are degenerate with them. Those within 0.3 eV can differ, since a flatter band nearby can outweigh that state.", "The rest of the states lies in shells that aren't named, such as most elements' outer s, or in no orbital, as between the atoms. Most metals' empty p shells aren't projected on, so their neighbours' counts and shares take in part of that weight.", "The remaining notes are on the crystal's structure and ground state.", "In our tests on oxides, the gap in r²SCAN with a U missed measured ones by 0.5 eV on average, and was about as often too wide as too narrow.", "r²SCAN+U can choose the wrong magnetic order, or give one to a crystal that really has none."], "caution": "The crystal's structure or ground state is in some doubt; see the notes after the results.", "structure": {"cell": {"a": 4.78, "c": 18.161}, "sites": [["K", "3a", 0, 0, 0], ["Cr", "3b", 0, 0, 0.5], ["C", "6c", 0, 0, 0.2272], ["O", "18f", 0.0442, 0.4252, 0.896]], "relaxed_in": "r²SCAN+U (U = 1 eV on Cr)", "starting_structure": "a calculated one, made by putting other elements into a structure from the Materials Project or the Crystallography Open Database and relaxing it with the learned potential PET-OMat"}, "values": {"filled_shells": {"K 3p": {"electrons_per_atom": 6.0, "centre_eV": -11.44, "lower_mark_eV": -11.5, "upper_mark_eV": -11.3}, "Cr 3d": {"electrons_per_atom": 4.1, "centre_eV": -2.02, "lower_mark_eV": -6.4, "upper_mark_eV": -0.1}, "C 2p": {"electrons_per_atom": 1.4, "centre_eV": -6.45, "lower_mark_eV": -7.2, "upper_mark_eV": -5.1}, "O 2p": {"electrons_per_atom": 4.8, "centre_eV": -3.61, "lower_mark_eV": -7.8, "upper_mark_eV": -0.9}}, "shares_within_0.3_eV_of_the_valence_band_top_percent": {"O 2p": 49, "Cr 3d": 46, "C 2p": 1, "the rest": 3}, "shares_within_0.3_eV_of_the_conduction_band_bottom_percent": {"Cr 3d": 60, "O 2p": 21, "C 2p": 10, "the rest": 10}, "shares_of_the_highest_filled_state_percent": {"O 2p": 50, "Cr 3d": 46, "C 2p": 1, "the rest": 3}, "shares_of_the_lowest_empty_state_percent": {"Cr 3d": 59, "O 2p": 21, "C 2p": 11, "the rest": 9}, "other_spins_edge_below_the_valence_band_top_eV": 0.49, "other_spins_edge_above_the_conduction_band_bottom_eV": 0.69, "top_and_bottom_have_opposite_spins": false}, "ground_state": {"method": "r²SCAN+U", "program": "our DFT code", "energy_above_hull_meV_per_atom": 0, "magnetic_order": "ferromagnetic", "kind_of_order_is_decided_in_this_method": false}, "notes_on_the_results": {"notes": ["The highest energy at which K 3p holds most of the states is −11.30 eV, and the next band begins 1.70 eV above that.", "The remaining notes are on the crystal's structure and ground state.", "The magnetic order is undecided, since the lowest states are too close to rank with confidence."]}, "run_times": {"this_property": ["Our DFT code, r²SCAN+U single point with density of states (10 atoms, 6×6×6 k-mesh, 14×14×14 k-mesh for the density of states, spin-polarised): 20 s on 16 vCPUs (AMD EPYC)."]}}